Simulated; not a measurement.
{"formula": "SeS", "space_group": "P1", "property": "spin–orbit splittings at the band edges", "method": {"name": "r²SCAN with spin–orbit coupling", "program": "dft", "known_error": "In our tests on 11 semiconductors with no atom heavier than tellurium, r²SCAN's split-off energies were typically 5% under the measured ones (in Carrier and Wei, arXiv:cond-mat/0403409), while its gaps are usually too narrow, and its spin splittings have had only one test against measurement (Sakano et al., arXiv:1205.3005)."}, "notes": ["The bands, and so the gap, were made self-consistent with spin–orbit coupling, with no atom moved.", "Coordinates of k are in the reciprocal axes of the conventional cell.", "The remaining notes are on the crystal's structure and ground state.", "The gap in r²SCAN+rVV10 is typically 20 to 30% too narrow, by our tests."], "values": {"r²SCAN_gap_without_the_coupling_eV": 1.61, "r²SCAN_gap_with_the_coupling_eV": 1.58, "valence_top_at": "near k = (−0.47, 0.51, 0.04)", "conduction_bottom_at": "near k = (0, 0, 0.04)", "valence_spin_splitting_meV": 15, "valence_spin_splitting_coefficient_α_eV_Å": 0.27, "conduction_spin_splitting_meV": 9, "conduction_spin_splitting_coefficient_α_eV_Å": 0.17}, "structure": {"cell": {"a": 4.273, "b": 4.34, "c": 9.434, "alpha": 89.98, "beta": 90.27, "gamma": 118.15}, "sites": [["Se", "1a", 0, 0, 0], ["Se", "1a", 0.0042, 0.0058, 0.5108], ["Se", "1a", 0.7728, 0.2282, 0.1783], ["S", "1a", 0.5772, 0.8123, 0.8314], ["S", "1a", 0.5829, 0.811, 0.3437], ["S", "1a", 0.7697, 0.1977, 0.6795]], "relaxed_in": "r²SCAN+rVV10", "starting_structure": "a guess, made by putting other elements into another crystal's structure, and relaxing or resizing it with learned potentials"}, "ground_state": {"method": "r²SCAN+rVV10", "program": "dft", "energy_above_hull_meV_per_atom": 42, "magnetic_order": "none"}, "notes_on_the_results": {"notes": ["Without the coupling, neither edge is a threefold level that lies clear of the other bands, so no split-off energy is given.", "Spins at the valence edge: the band's two branches lie 15 meV apart. The edge lies 0.067 Å⁻¹ from the zone-boundary point k = (0.5, −0.5, 0), where time reversal makes them meet, and 1.9 meV higher than the band there. Near that point they part by 2αk, with a linear coefficient α of 0.27 eV Å along [1 −2 −3] and next to nothing across it. The edge's offset is partly in a direction with less splitting, and parts the levels only as 0.028 Å⁻¹ would at the largest α. The spins keep mostly to one axis, roughly along [2 −1 3]. Their component along it makes up 97% of their squared length, with each direction of k weighted by its splitting squared. Rashba's pattern makes up 24% of the spins' squared length, with the same weights.", "Spins at the conduction edge: the band's two branches lie 9.0 meV apart. The edge lies 0.028 Å⁻¹ from Γ, where time reversal makes them meet, and 1.6 meV lower than the band there. Near Γ they part by 2αk, with a linear coefficient α of 0.17 eV Å along [2 0 3], 0.07 roughly along [3 −3 −1], and next to nothing at right angles to both. The spins mix Rashba's pattern with Dresselhaus's. Their component along any one axis makes up at most 87% of their squared length, with each direction of k weighted by its splitting squared. Rashba's pattern makes up 31% of the spins' squared length, with the same weights."]}, "run_times": {"this_property": ["r²SCAN single point, 2 runs (6 atoms): 10 s (60 k-points) and 21 s (252 k-points) on 4 vCPUs (AMD EPYC).", "r²SCAN single point with band energies, 5 runs (6 atoms, 60 k-points): from 11 s (bands at 15 k-points) to 26 s (bands at 205 k-points) on 4 vCPUs (AMD EPYC), summing to 83 s.", "r²SCAN+SOC single point with band energies (6 atoms, 60 k-points, with a search for the band edges over many further k-points): 25 s on 16 vCPUs (AMD EPYC).", "Together these used 14 vCPU-minutes."]}}